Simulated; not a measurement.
{"formula": "PtGa", "space_group": "P2_13", "property": "optical response and colour of a metal", "method": {"name": "r²SCAN", "program": "dft", "known_error": "In our tests on 21 metals, its reflectance near 633 nm missed the measured one by 4 percentage points in the median, but by 19 to 28 in copper, TiN and AuAl₂, and in an earlier test by 38 in VN."}, "notes": ["The spectrum is that of independent particles, without local fields or spin–orbit coupling. The free electrons' damping isn't calculated, but taken as 0.1 eV. The transitions between bands are smeared by 0.1 eV, and their lifetimes, which would smooth peaks and dips, are left out.", "A reflectance is a flat surface's at normal incidence, and the colour is that of its mirror reflection in daylight. They and ε are means over polarisations. The film is free-standing and has that mean ε, and the sunlight is AM1.5G. The sphere is far smaller than the wavelength, and a value for a range is a mean over photon energy. The dip is the lowest clear local minimum from 390 to 750 nm, and its place is only rough.", "The lowest plasmon is taken as the first energy at which ε₁ rises through zero with an ε₂ under 2, or under 5 if that zero is sharp. The strongest peak of energy loss can lie far higher. Over 8 eV ε₁ often grazes zero, so the plasmon can be many eV wide, and another zero could have counted. Its energy hasn't been tested against measurement.", "The remaining notes are on the crystal's structure and ground state.", "A real form can lie above another if it is made at high pressure or temperature. DFT can also misrank two forms, as r²SCAN puts rutile above anatase, and hcp Co above bcc."], "structure": {"cell": {"a": 4.919}, "sites": [["Pt", "4a", 0.3511, 0.3511, 0.3511], ["Ga", "4a", 0.657, 0.657, 0.657]], "relaxed_in": "r²SCAN", "starting_structure": "a calculated one from the Materials Project"}, "values": {"unscreened_plasma_energy_of_free_electrons_eV": 3.31, "lowest_plasmon_eV": 18.17, "interband_onset_eV": null, "reflectance_percent": {"450 nm": 51, "550 nm": 54, "633 nm": 46, "650 nm": 47}, "permittivity_at_633_nm": {"ε1": 7.4, "ε2": 17}, "dip_in_reflectance": {"wavelength_nm": 620, "reflectance_percent": 45}, "interband_ε2": {"0.5 eV": 11, "0.75 eV": 7.4, "1 eV": 42, "1.25 eV": 37, "1.5 eV": 27, "2 eV": 17, "3 eV": 19, "5 eV": 8.1}, "colour_CIELAB": {"L*": 77, "a*": -7, "b*": 0, "C*": 7}, "sunlight_absorbed_by_an_opaque_piece_percent": 46, "daylight_through_a_10_nm_film_percent": 19, "absorption_of_a_small_sphere_in_water_um2_per_um3": {"400 to 700 nm": 11, "700 to 1350 nm": 4.0}, "mean_interband_ε2_from_800_to_2500_nm": 26}, "ground_state": {"method": "r²SCAN", "program": "dft", "energy_above_hull_meV_per_atom": 32, "magnetic_order": "none"}, "notes_on_the_results": {"notes": ["The mean ε₁ first rises through zero at 0.57 eV, but with an ε₂ of 15 that is too damped to count as a plasmon. The lowest zero that is sharp, or has little loss, is the plasmon at 18.17 eV.", "Up to 8 eV, the mean ε₂ of the transitions between bands has local peaks of 49 at 1.1 eV and 28 at 2.3 eV. It is already over 1 at 0.3 eV, the lowest energy that is looked at, so no onset is given. A clear window, in which it stays under 1 just above the plasmon, is looked for only where the plasmon lies under 5 eV.", "Between 0.5 and 5 eV, a small sphere of it in water absorbs with its most prominent peak at 1.89 eV, where its cross-section for each volume is 9.1 μm² per μm³ and ε is 5.1 + 18i. By 5 eV that cross-section has risen further, to 49. The sphere's plasmon needs ε₁ near −3.5 and a small ε₂.", "The remaining notes are on the crystal's structure and ground state.", "The crystal lies 32 meV per atom above another structure of this formula, one from Alexandria in space group P6_3/mmc."]}, "run_times": {"this_property": ["r²SCAN single point with independent-particle optics (8 atoms, 500 k-points, 57 empty bands): 7.5 min on 4 vCPUs (AMD EPYC)."]}}